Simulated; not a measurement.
{"material": "amorphous La₈₅Al₁₅ oxide", "nominal_atomic_percent": {"Al": 6.0, "La": 34.0, "O": 60.0}, "how_its_cells_were_made": "The learned potential PET-MAD-S 1.6 cooled 6 melts of about 100 atoms (starting temperature 3700 to 4000 K) at 82 to 89 K/ps, with its pressure corrected to DFT's, to 45% of their starting temperature, and then to 300 K in a few ps. VASP, in r²SCAN+rVV10 without spin, then relaxed each glass's atoms and volume at 0 K. Springs kept the hot anions from pairing. So fast a quench leaves more disorder than a real glass has, and the composition may really crystallise or unmix.", "cell": "Number 2 of 6. One cell's values scatter about the glass's.", "atoms_in_the_cell": {"Al": 6, "La": 34, "O": 60}, "structure": {"method": "A learned potential's quench, last relaxed in r²SCAN+rVV10 by our DFT code.", "cubic_cell_side_angstrom": 11.816, "positions_angstrom": {"Al": [[2.43, 0.37, 1.27], [10.92, 4.21, 8.77], [5.65, 8.16, 0.5], [6.16, 11.54, 7.59], [2.81, 9.1, 0.9], [2.28, 4.86, 8.83]], "La": [[8.65, 1.79, 8.82], [9.44, 9.3, 2.45], [0.56, 7.85, 10.61], [8.04, 5.39, 7.93], [0.29, 2.51, 2.56], [6.84, 2.18, 5.5], [10.81, 11.65, 0.02], [5.87, 8.3, 8.88], [3.98, 6.96, 2.99], [0.45, 1.53, 7.22], [7.39, 10.54, 11.18], [5.68, 10.55, 3.11], [8.2, 1.31, 2.21], [6.34, 4.72, 11.47], [2.0, 4.64, 5.4], [2.7, 5.13, 0.24], [4.11, 8.87, 6.01], [10.19, 10.21, 8.72], [8.96, 7.34, 11.0], [4.53, 2.68, 8.29], [1.05, 10.38, 3.79], [11.26, 7.71, 6.27], [7.77, 8.38, 5.54], [2.83, 10.86, 9.47], [0.18, 6.42, 2.66], [3.33, 0.87, 5.18], [1.32, 2.07, 10.54], [5.29, 5.29, 5.81], [9.68, 11.64, 5.3], [4.65, 3.06, 2.76], [10.33, 4.24, 0.16], [7.72, 5.5, 2.83], [10.08, 4.2, 5.14], [5.33, 1.44, 11.4]], "O": [[2.02, 6.13, 10.0], [3.43, 4.78, 7.51], [2.28, 4.96, 2.93], [8.77, 7.39, 3.58], [11.68, 8.45, 8.47], [11.07, 6.58, 0.47], [0.48, 11.71, 9.76], [5.41, 9.13, 10.9], [8.96, 1.91, 4.45], [5.78, 0.0, 9.33], [0.74, 4.3, 8.11], [0.84, 3.78, 0.52], [10.45, 9.32, 11.23], [2.29, 9.32, 11.08], [6.87, 3.18, 1.71], [10.03, 5.48, 9.61], [8.11, 9.05, 9.43], [5.66, 8.34, 4.25], [6.37, 3.7, 7.3], [10.92, 2.84, 9.9], [9.37, 6.54, 6.48], [8.83, 11.12, 1.13], [4.47, 8.99, 1.58], [10.86, 11.28, 3.18], [5.02, 0.81, 6.77], [5.67, 1.06, 3.82], [9.82, 3.61, 7.51], [5.41, 5.23, 3.41], [1.08, 11.73, 5.69], [2.99, 3.66, 9.95], [10.5, 4.46, 2.75], [7.01, 6.33, 9.85], [2.76, 1.34, 2.73], [2.22, 10.52, 1.74], [9.76, 9.53, 6.36], [7.99, 10.4, 3.96], [3.65, 9.21, 8.18], [5.04, 6.5, 0.64], [7.65, 0.56, 7.06], [6.18, 9.89, 6.96], [0.05, 5.78, 5.04], [10.12, 2.02, 1.14], [8.33, 5.46, 0.53], [0.86, 0.99, 0.86], [3.3, 6.76, 5.23], [7.38, 8.46, 0.87], [6.39, 6.94, 6.96], [4.09, 3.17, 5.18], [3.61, 10.5, 4.45], [7.68, 4.52, 4.99], [0.46, 2.83, 5.08], [10.32, 0.5, 7.5], [9.08, 0.09, 10.18], [2.09, 7.55, 1.42], [6.67, 2.86, 10.04], [4.33, 3.49, 0.49], [6.2, 0.09, 1.09], [3.2, 0.55, 11.51], [2.53, 1.35, 8.25], [11.67, 8.46, 3.83]]}}, "density": {"method": "The volume that VASP's r²SCAN+rVV10 gave after the learned potential's quench.", "known_error": "It was 4% from the measured density (root mean square) in 45 oxide glasses and dense films.", "g_per_cm3": 5.88}, "thermal_conductivity": {"method": "Calculated by the harmonic theory of Allen and Feldman, in r²SCAN+rVV10 without spin, by our plane-wave PAW DFT code. That relaxed the cell's atoms again at its volume, to 0.003 eV/Å, and found its force constants by perturbation theory, at 500 eV and Γ. They were interpolated to 4×4×4 wavevectors, with the long-ranged forces of the Born charges. A mode's diffusivity sums its couplings to the others by the heat flux, and we gave that sum's delta function a Gaussian's standard deviation of 0.84 meV, which is four spacings of the lower half of the modes. The modes have Bose–Einstein statistics, and the structure is frozen at every temperature. Anharmonicity, the long free paths of sound waves, any electrons' heat and a film's interfaces are left out.", "known_error": "It usually reads low, and it failed its check on films. For about 55 bulk oxide glasses at room temperature, it gave a median 0.8 of the measured value, and 0.65 to 1.1 for eight in ten. About a quarter of those were measured as diffusivities, which we multiplied by our own heat capacities. For 19 oxide and nitride films the median was 0.8 too, but that range was 0.5 to 1.6, and it predicted the changes between one laboratory's films no better than assuming none. In–Zn and In–Ga–Zn oxides read 0.45 to 0.75, and no oxide of Hf or Zr could be checked. Other temperatures are nearly unchecked, and the cold values can be much lower still, as Si₃N₄'s was at 100 K.", "at_300_k_w_per_m_k": 0.729, "along_x_y_and_z_at_300_k_w_per_m_k": [0.689, 0.751, 0.747], "by_temperature_w_per_m_k": {"100 K": 0.435, "150 K": 0.564, "200 K": 0.644, "250 K": 0.695, "300 K": 0.729, "400 K": 0.768, "500 K": 0.789, "600 K": 0.8}}, "dielectric_response": {"method": "Perturbation theory in r²SCAN+rVV10 by our DFT code, on a shifted 2×2×2 mesh, with the ions' part from the harmonic modes at Γ. One soft mode can dominate that part in a cell.", "known_error": "These weren't themselves checked against measurements. In 356 oxide cells both constants were a median 2% above those of a method in VASP, whose static constant erred by about 25% against measured oxides. That one was 1.6 to 1.8 times too high for five of nine films with much La or Zr, and only 0.4 to 0.6 of the four highest measured constants, those of Nb₂O₅, SrTa₂O₆, LaLuO₃ and a bismuth borate.", "electronic_dielectric_constant": 4.1, "static_dielectric_constant": 38.0, "mean_born_charges_e": {"Al": 2.66, "La": 4.02, "O": -2.54}}, "run_times": ["r²SCAN+rVV10 relaxation, perturbation theory with a field and Allen–Feldman sums in our DFT code (100 atoms): 735 s on 16 vCPUs (AMD EPYC)."]}